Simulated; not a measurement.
{"formula": "BaZnP2O7", "space_group": "P-1", "property": "the electronic and static permittivities, Born charges and optical vibrations at Γ", "method": {"name": "the dielectric response, starting from the crystal as relaxed in r²SCAN+rVV10", "program": "our DFT code", "run_in": "r²SCAN+rVV10", "as_run": ["Our DFT code calculated the response to a field by perturbation theory in r²SCAN, and the vibrations at Γ from displacements in r²SCAN+rVV10, for the relaxed crystal."], "by_quantity": ["birefringence: r²SCAN, of the electrons alone, at long wavelengths; in size", "electronic permittivity: r²SCAN", "refractive index: r²SCAN, of the electrons alone, at long wavelengths"], "in_general": "Perturbation theory gives the electronic permittivity and, except in most magnets, the Born charges. Where it can't take the ground state's functional, another stands in. Harmonic vibrations give the ions' part. Against measurements, r²SCAN's electronic permittivity was typically 5% off (HSE06's 2%), at worst 31% high or 66% low, and the top frequency 3%. Across 120 crystals, r²SCAN's static permittivity was typically 4% off below 20, and 21% above. Our DFT code gives the electrons' response and force constants. A repeat uses VASP. Our own scripts take slopes where runs give only forces or Berry phases, impose symmetry and sum rules, find the modes, and apply Gonze and Lee's formulas."}, "notes": ["Our DFT code calculated the response to a field by perturbation theory in r²SCAN, and the vibrations at Γ from displacements in r²SCAN+rVV10, for the relaxed crystal."], "values": {"electronic_permittivity": "2.88 (in r²SCAN)", "static_permittivity": 8.6, "refractive_index": "1.698 (in r²SCAN)", "birefringence": "0.042 (in r²SCAN)", "lowest_optical_vibration_at_Γ_in_cm⁻¹": 55, "highest_vibration_at_Γ_without_the_longitudinal_shift_in_cm⁻¹": 1221, "highest_vibration_at_Γ_with_the_longitudinal_shift_in_cm⁻¹": 1264}, "structure": {"cell": {"a": 5.295, "b": 7.243, "c": 7.554, "alpha": 102.44, "beta": 92.19, "gamma": 94.08}, "sites": [["Ba", "2i", 0.2041, 0.2744, 0.4297], ["Zn", "2i", 0.2021, 0.113, 0.8946], ["P", "2i", 0.2953, 0.7696, 0.2887], ["P", "2i", 0.2937, 0.6844, 0.9016], ["O", "2i", 0.0632, 0.8863, 0.2995], ["O", "2i", 0.1076, 0.8415, 0.9068], ["O", "2i", 0.2169, 0.5129, 0.7568], ["O", "2i", 0.2706, 0.6239, 0.094], ["O", "2i", 0.2942, 0.6529, 0.4318], ["O", "2i", 0.4334, 0.2319, 0.1026], ["O", "2i", 0.4596, 0.1039, 0.7017]], "relaxed_in": "r²SCAN+rVV10", "starting_structure": "a measured one from the Crystallography Open Database"}, "notes_on_the_results": {"notes": ["Electronic permittivity ε∞, with the ions held: principal values of 2.80, 2.90 and 2.94, with a mean of 2.88. Well below the gap and above the vibrations, the mean gives a refractive index of 1.698, and the birefringence is 0.042.", "Born charges in e, as means over directions, with their range over an element's sites: Ba +2.80, Zn +2.28, P +3.42 to +3.47, O −1.80 to −1.63.", "Static permittivity, with the ions free and the cell held: principal values of 6.80, 8.65 and 10.4, with a mean of 8.61. Of the 5.72 that the ions add to the mean, 0.92 comes from the vibration at 72 cm⁻¹ (kinetic energy 47% Ba, 26% O and 19% Zn), 0.74 from that at 154 cm⁻¹ (40% Ba, 39% O and 14% Zn) and 0.67 from that at 147 cm⁻¹ (53% O, 16% Zn, 16% P and 15% Ba). The polar vibrations' mean frequency, weighted by what each adds and taken over inverse squares, is 126 cm⁻¹.", "Optical vibrations at Γ, without the longitudinal shift, run from 55 to 1221 cm⁻¹, and number 63. The lowest one's kinetic energy is 46% Ba, 23% Zn and 22% O, and the highest one's 57% O and 43% P. With the field that a long polar wave brings, the highest frequency in any direction is 1264 cm⁻¹."]}, "run_times": {"this_calculation": ["Our DFT code, r²SCAN+rVV10 finite-difference Γ-point phonons with their ground state (22 atoms, 36 k-points): 3.2 min on 16 vCPUs (AMD EPYC).", "Our DFT code, r²SCAN DFPT permittivity and Born charges with their ground state (22 atoms, 36 k-points, further k-points of its own for the field's response): 38 s on 16 vCPUs (AMD EPYC).", "Together these used 61 vCPU-minutes."]}}